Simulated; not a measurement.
{"formula": "Ta2Be", "space_group": "I4/mcm", "property": "plasma frequency and Fermi velocity", "method": {"name": "r²SCAN", "program": "The DFT code and BoltzTraP2 26.3.1", "known_error": "In our tests on 28 metals, its plasma frequencies missed the measured ones by 13% in the median and were mostly too high, most of all in the magnets Fe and FeSn, at 1.7 and 2.6 times the measured."}, "notes": ["BoltzTraP2 interpolated the bands from 1470 irreducible k-points. The sums over the Fermi surface are at 300 K, without spin–orbit coupling. The plasma frequency is Drude's, unscreened. All electrons are taken to have one mean free path λ, which isn't calculated. Correlations that make electrons heavier are left out."], "values": {"plasma_frequency_eV": 4.19, "rms_fermi_velocity_1e5_m_per_s": 4.17, "resistivity_times_mean_free_path_1e-16_ohm_m2": 12.3, "lowest_plasma_frequency_eV": 3.83, "highest_plasma_frequency_eV": 4.82, "resistivity_times_mean_free_path_along_best_axis_1e-16_ohm_m2": 9.32, "resistivity_times_mean_free_path_along_worst_axis_1e-16_ohm_m2": 14.6}, "structure": {"cell": {"a": 6.012, "c": 4.896}, "sites": [["Ta", "8h", 0.1601, 0.6601, 0], ["Be", "4a", 0, 0, 0.25]], "relaxed_in": "r²SCAN", "starting_structure": "a calculated one from the Materials Project"}, "ground_state": {"method": "r²SCAN", "program": "dft", "energy_above_hull_meV_per_atom": 0, "magnetic_order": "none"}, "notes_on_the_results": {"notes": ["The plasma frequency is 3.83 eV in the ab plane and 4.82 along c, with a root mean square of 4.19. On their own k-mesh, these sums have 0.57 states per eV and atom at the Fermi level.", "The resistivity times λ is 14.6 × 10⁻¹⁶ Ω m² in the ab plane and 9.32 along c, with a harmonic mean of 12.3."]}, "run_times": {"this_property": ["r²SCAN single point with band energies, 7 runs (6 atoms, 8×8×8 k-mesh): from 5 s (bands at 94 k-points) to 48 s (bands at 1,470 k-points) on 4 vCPUs, summing to 2.0 min.", "BoltzTraP2, band interpolation and Boltzmann transport, 4 runs (6 atoms, 6 bands): from 7 s (94 irreducible k-points) to 24 s (1,470 irreducible k-points) on 4 vCPUs (AMD EPYC), summing to 49 s.", "Together these used 11 vCPU-minutes."]}}